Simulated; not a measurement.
{"formula": "MgSe", "space_group": "P6_3mc", "property": "point defect", "of": {"defect": "As on Se's site"}, "method": {"name": "r²SCAN+rVV10 supercell at one k-point, searched from several starting structures in PBEsol, corrected for its size, and set against HSE06's band edges", "program": "VASP 6.6.1, with our DFT code for the band edges and the permittivity, and pydefect 0.10.1 for the correction", "known_error": "Twenty-four acceptors' levels were 0.26 eV from measured ones on average, and mostly too deep; formation energies were 0.5 eV off for Schottky and Frenkel pairs, nearly all in halides, and a like calculation of neutral oxygen vacancies was 0.8 eV off."}, "notes": ["Charges from +3 to −1 were calculated, in a supercell of 48 atoms whose images lie 10.8 Å apart. There, at one mean-value k-point, away from Γ, VASP relaxed 16 defect structures with PBEsol, and then, with r²SCAN+rVV10, the best at each charge that the defect held. A relaxation stops, often at its first step in the second functional, once it is predicted to gain under 4 meV more in the first or 8 meV in the second, and that gain is counted. One that runs out of steps may have up to 50 meV left. The size correction (after Kumagai and Oba) uses a static permittivity of 6.5 to 7.0 by axis.", "The remaining notes are on the crystal's structure and ground state.", "A real form can lie above another if it is made at high pressure or temperature. DFT can also misrank two forms, as r²SCAN puts rutile above anatase, and hcp Co above bcc.", "The gap in r²SCAN+rVV10 is typically 20 to 30% too narrow, by our tests."], "caution": "Some of these results are doubtful; see the notes after them.", "values": {"host_band_gap_eV": 3.69, "stable_charges": [3, 2, 1, 0, -1], "transition_levels": [{"charges": "+3/+2", "above_valence_band_eV": 0.39, "below_conduction_band_eV": 3.29}, {"charges": "+2/+1", "above_valence_band_eV": 0.48, "below_conduction_band_eV": 3.2}, {"charges": "+1/0", "above_valence_band_eV": 0.72, "below_conduction_band_eV": 2.96}, {"charges": "0/-1", "above_valence_band_eV": 1.56, "below_conduction_band_eV": 2.13}], "formation_energy_with_fermi_level_at_valence_band_top_eV": {"+3": -0.11, "+2": 0.28, "+1": 0.77, "0": 1.49, "-1": 3.05}, "formation_energy_with_fermi_level_in_mid_gap_eV": 1.21, "growth_for_these_energies": {"favours_the_defect": "most", "chemical_potentials_from_elements_at_0_K_eV": {"As": -0.06, "Se": -1.65}, "in_equilibrium_with": ["solid Mg₃As₂ from the Materials Project", "solid MgAs₄ from the Materials Project"]}, "unpaired_electrons": {"+3": 0, "+2": 1, "+1": 0, "0": 1, "-1": 0}, "capture_of_a_carrier": {"charge_before": 0, "captures": "electron", "zero_phonon_line_eV": 2.13, "relaxation_energy_eV": 0.55, "mean_phonon_energy_meV": 32, "huang_rhys_factor": 17.1, "classical_barrier_to_nonradiative_capture_eV": 1.12, "emission_peak_if_radiative_eV": 1.57, "emission_width_at_300_K_eV": 0.42}}, "structure": {"cell": {"a": 4.208, "c": 6.791}, "sites": [["Mg", "2b", "1/3", "2/3", 0], ["Se", "2b", "1/3", "2/3", 0.3787]], "relaxed_in": "r²SCAN+rVV10", "starting_structure": "a calculated one from the Materials Project"}, "ground_state": {"method": "r²SCAN+rVV10", "program": "our DFT code", "energy_above_hull_meV_per_atom": 19, "magnetic_order": "none"}, "notes_on_the_results": {"notes": ["Aligned by the mean electrostatic potential, HSE06's valence-band top lies 0.33 eV below r²SCAN+rVV10's, and its conduction-band bottom 0.03 eV above r²SCAN+rVV10's, whose gap is 3.32 eV with the supercell's settings. Unless it is said below, a deep level stays put while those edges move, so its depth changes by that edge's shift.", "At a charge of −1, it has 4 Mg at 2.50 Å, where Se had 4 Mg at 2.57 Å. At a charge of 0, with one unpaired electron and 66% of the atoms' spin on one As, it has 4 Mg at 2.56 to 2.69 Å, where Se had 4 Mg at 2.57 Å. At a charge of +1, it has 3 Mg at 2.51 to 2.65 Å and 1 Se at 2.54 Å, where Se had 4 Mg at 2.57 Å, and lies 1.1 Å off the site, and 2 Mg atoms have moved 1.2 Å off their sites. At a charge of +2, with one unpaired electron and 64% of the atoms' spin on one As, it has 1 Se at 2.44 Å and 3 Mg at 2.56 to 2.92 Å, where Se had 4 Mg at 2.57 Å, and lies 1.3 Å off the site, and 2 Mg atoms have moved 1.2 to 1.3 Å off their sites. At a charge of +3, it has 2 Se at 2.52 to 2.55 Å and 2 Mg at 2.71 to 3.03 Å, where Se had 4 Mg at 2.57 Å, and lies 2.4 Å off the site, and one Mg atom has moved 1.4 Å away from the defect's site.", "At a charge of 0 the defect can capture an electron from the conduction-band bottom, which frees 2.13 eV. The atoms then move, by 3.4 amu^½ Å in mass-weighted distance, and give 0.55 eV to phonons, so the emission peaks at 1.57 eV. Of that relaxation, 0.15 eV is the correction for the cell's size, mostly for the ions' polarisation beyond it. The motion and its forces are only those within the cell. By the forces that set off that motion, the phonons' mean energy is 32 meV, and so the Huang–Rhys factor is 17. That makes the band 0.31 eV wide at half its height in the cold, and 0.42 eV at 300 K. The two states' parabolas cross 1.1 eV up, which is the classical barrier to capture without light. Any error in HSE06's gap passes into these energies. Stiff modes rule the phonons' mean energy, so the Huang–Rhys factor is a lower bound. In our tests in GaN, this method's emission peaks were 0.15 to 0.9 eV too low.", "At a charge of +3 and +1 at least one starting structure didn't settle, or rearranged the whole cell, and is left out.", "With the Fermi level less than 0.04 eV above the valence-band top, or less than 0.64 eV below the conduction-band bottom, its energy is below zero, so it would form until it had pushed the Fermi level back.", "The size correction reaches 1.8 eV, so the energy at a charge of +3 is less sure. The charges +2 and +1 are stable by 0.12 eV at most, which is within this method's error, so they may not all be stable. At a charge of +3 it has moved so far that it is really an interstitial beside a vacancy. Only the nearest neighbours are listed, so longer bonds may be left out. HSE06 often makes so wide a gap too narrow, by a few tenths of an eV or, in the widest, by over 2 eV, so levels may lie further from one edge or both than is given, and one just inside the true gap may be missed. The edges' error also passes into the formation energies of charged states, and of those with a shallow or localised carrier.", "The remaining notes are on the crystal's structure and ground state.", "The crystal lies 19 meV per atom above another structure of this formula, a measured one (COD 9008673) in space group Fm-3m."]}, "run_times": {"this_property": ["Our DFT code, r²SCAN single point, 2 runs (4 atoms): 3 s (144 k-points) and 4 s (486 k-points) on 4 vCPUs (AMD EPYC).", "Our DFT code, r²SCAN single point with band energies, 3 runs (4 atoms): from 2 s (144 k-points, bands at 3 k-points) to 5 s (144 k-points, bands at 64 k-points) on 4 vCPUs (AMD EPYC), summing to 10 s.", "Our DFT code, HSE06 single point with band energies (4 atoms, 75 k-points, bands at 1 k-point): 11 s on 16 vCPUs (Intel Xeon).", "Our DFT code, r²SCAN DFPT Γ-point phonons, permittivity and Born charges with their ground state (4 atoms, 144 k-points, 144-point k-mesh for the field's response in a reduced basis): 48 s on 4 vCPUs (AMD EPYC).", "pydefect, finite-size charge corrections, 19 runs: 2 to 3 s each on 4 vCPUs (Intel Xeon), summing to 40 s.", "Its runs, timed or not, include those on the perfect crystal, and any on an element, but not those behind its hull of competing phases."]}}